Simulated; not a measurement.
{"formula": "FePt8", "space_group": "I4/mmm", "property": "magnetic ground state among collinear orders", "method": {"name": "r²SCAN", "program": "dft", "known_error": "On metals of V to Ni other than oxides and halides in our tests, it told rightly whether a magnet has a net moment or is an antiferromagnet in 82 of 96, made strong magnets' net moments 14% too large on average, and gave moments to 13 of 22 that have no magnetic order. Its competing phases and elements may have used one too. Put on one zero, their energies agreed within 0.13 meV per atom in nine of ten, but about one magnetic run in fifty ended in another state."}, "notes": ["The moments are spins alone, and a site's is that within a sphere whose radius is about 0.4 of its atom's shortest bond.", "A label such as Pt1 counts that element's sites, in the structure's order.", "The values with spin–orbit coupling rest on a further run, with no atom moved and the spins started along c. All the others leave it out.", "The polarisation is averaged over about 0.1 eV.", "Moments that are too large can reverse the polarisation's sign, as they do in iron.", "In our tests r²SCAN made most magnetic metals' net moments too large, a few by over half. A weak moment can be several times too large, and even a large one may not be real."], "caution": "Some of these results are doubtful; see the notes after them.", "values": {"magnetic_order": "ferromagnetic", "kind_of_order_is_decided_in_this_method": true, "net_moment_μB_per_formula_unit": 5.93, "magnetisation_T": 0.51, "site_moments_μB": {"Fe": 3.58, "Pt1": 0.33, "Pt2": 0.31}, "spin_polarisation_at_fermi_level_percent": 4, "with_spin_orbit": {"sizes_of_spin_moments_μB": {"Fe": 3.55, "Pt": 0.23}, "net_spin_moment_μB_per_formula_unit": 5.24}, "without_it_on_the_same_k_points": {"sizes_of_spin_moments_μB": {"Fe": 3.57, "Pt": 0.3}, "net_spin_moment_μB_per_formula_unit": 5.8}, "list_of_orders": [{"order": "parallel spins", "energy_meV_per_magnetic_atom": 0}, {"order": "spins opposed in none of the Fe–Fe pairs at 3.91 Å and 1/4 at 6.19 Å", "energy_meV_per_magnetic_atom": 21}, {"order": "spins opposed in none of the Fe–Fe pairs at 3.91 Å and half at 6.19 Å", "energy_meV_per_magnetic_atom": 33}, {"order": "spins opposed in none of the Fe–Fe pairs at 3.91 Å and all at 6.19 Å", "energy_meV_per_magnetic_atom": 58}, {"order": "spins opposed in all of the Fe–Fe pairs at 3.91 Å and half at 6.19 Å", "energy_meV_per_magnetic_atom": 86}]}, "structure": {"cell": {"a": 8.317, "c": 3.908}, "sites": [["Fe", "2a", 0, 0, 0], ["Pt", "8h", 0.3377, 0.3377, 0], ["Pt", "8i", 0.3289, 0, 0]], "relaxed_in": "r²SCAN", "starting_structure": "a calculated one, made by putting other elements into a structure from the Materials Project or the Crystallography Open Database and relaxing it with the learned potential PET-OMat"}, "ground_state": {"method": "r²SCAN", "program": "dft", "energy_above_hull_meV_per_atom": 0}, "notes_on_the_results": {"notes": ["By their coarse meshes of k-points, the list's energies can be several meV off.", "This is the lowest state found from seven collinear starts. The list's distances and energies, per Fe, are from rougher runs with fewer k-points, on the structure relaxed from parallel spins. With the two compared states relaxed and with the full k-points, the best other state of short period lies 44 meV per Fe higher. An order that turns over less often, as with two layers up and two down, lies closer to parallel spins, at +26 meV per Fe with the full k-points, but isn't counted as the best other state. The list leaves out the state without moments, which lies at +2406."]}}